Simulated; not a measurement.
{"formula": "YSc5P6", "space_group": "C2/m", "property": "relaxed structure and formation energy", "method": {"name": "r²SCAN", "program": "dft", "known_error": "On compounds other than oxides and halides in our tests, it missed measured formation enthalpies by 0.06 eV per atom and volumes by 1.6% on average. Its competing phases and elements may have used any of our builds. Put on one zero, their energies agreed within 0.13 meV per atom in nine of ten, but about one magnetic run in fifty ended in another state."}, "notes": ["A learned potential took the relaxation's first steps, and DFT finished it. No distortion of lower symmetry was looked for, except any that an order of spins or orbitals brings, so the crystal may be unstable against one.", "The hull is built from a list of measured and predicted phases of these elements, in the same method. Most of those were relaxed by a learned potential and then loosely by DFT, which in a few left the potential's cell as it was.", "In our tests the cohesive energies of 22 transition metals missed by 0.4 eV per atom on average, and a compound carries its elements' errors in proportion.", "The states at the Fermi level are averaged over about 0.1 eV.", "A label such as Sc1 counts that element's sites, in the structure's order.", "Our list of phases has no other structure of this formula, so none was compared."], "structure": {"cell": {"a": 6.592, "b": 11.42, "c": 6.594, "beta": 109.52}, "sites": [["Y", "2a", 0, 0, 0], ["Sc", "2d", 0, 0.5, 0.5], ["Sc", "4g", 0, 0.3329, 0], ["Sc", "4h", 0, 0.1649, 0.5], ["P", "4i", 0.2571, 0, 0.7453], ["P", "8j", 0.2437, 0.329, 0.7444]], "relaxed_in": "r²SCAN", "before_relaxation": {"source": "a calculated one from the Alexandria database", "space_group": "C2/m", "cell": {"a": 6.588, "b": 11.408, "c": 6.586, "beta": 109.52}, "sites": [["Y", "2a", 0, 0, 0], ["Sc", "2d", 0, 0.5, 0.5], ["Sc", "4g", 0, 0.3327, 0], ["Sc", "4h", 0, 0.1645, 0.5], ["P", "4i", 0.2574, 0, 0.7455], ["P", "8j", 0.2435, 0.3289, 0.7441]]}}, "values": {"formation_energy_eV_per_atom": -1.705, "energy_above_hull_meV_per_atom": 17, "cohesive_energy_eV_per_atom": 5.42, "band_gap_eV": 0.0, "states_at_fermi_level_per_eV_per_atom": 0.1, "unenhanced_sommerfeld_coefficient_mJ_per_K2_per_mol_of_atoms": 0.24, "density_g_per_cm3": 3.55, "volume_Å3_per_atom": 19.5, "magnetic_order": "none", "dimensions_of_bonding": 3, "is_polar": false, "nearest_neighbours_Å": {"Sc–P": 2.63, "Y–P": 2.76}, "neighbours": {"Y": "6 P at 2.76 Å [YP₆ octahedron]", "Sc1": "6 P (2 at 2.63 and 4 at 2.69 Å) [ScP₆ octahedron]", "Sc2": "6 P at 2.69 Å [ScP₆ octahedron]", "Sc3": "6 P (2 at 2.64, 2 at 2.68 and 2 at 2.70 Å) [ScP₆ octahedron]", "P1": "5 Sc (1 at 2.63, 2 at 2.68 and 2 at 2.69 Å) and 1 Y at 2.76 Å", "P2": "5 Sc (1 at 2.64, 3 at 2.69 and 1 at 2.70 Å) and 1 Y at 2.76 Å"}, "shortest_distances_of_other_pairs_Å": {"Sc–Sc": 3.77, "Y–Sc": 3.8}, "lowest_mixture_of_other_formulas": [{"formula": "ScP", "space_group": "Fm-3m", "share_of_atoms": 0.833, "formation_energy_eV_per_atom": -1.693, "structure_is_from": "the Materials Project"}, {"formula": "YP", "space_group": "Fm-3m", "share_of_atoms": 0.167, "formation_energy_eV_per_atom": -1.872, "structure_is_from": "the Materials Project"}], "energy_above_that_mixture_meV_per_atom": 17}, "notes_on_the_results": {"notes": ["Through its 6 P, Y shares edges with 12 Sc, and corners with 6 Sc. Through their 6 P, Sc1 and Sc3 each share edges with 2 Y and 10 Sc, and corners with 2 Y and 4 Sc (Sc–P–Sc 177°). Through its 6 P, Sc2 shares edges with 3 Y and 9 Sc, and corners with 6 Sc (Sc–P–Sc 177°).", "The formation energy is relative to hcp Y (ferromagnetic in r²SCAN, unlike the real metal; the moments lower that metal by about 40 meV per Y atom), hcp Sc (ferromagnetic in r²SCAN, unlike the real metal; the moments lower that metal by about 40 meV per Sc atom) and black P (measured enthalpies usually start from red P or else from white P, which lies higher).", "No lower state came from starting with parallel spins."]}, "run_times": {"relaxation_and_ground_state": ["The learned potential PET-MAD, first guess at the structure, which DFT may not use (12 atoms): 13 s on 4 vCPUs (AMD EPYC).", "r²SCAN single point, 2 runs (12 atoms): 12 s (36 k-points, spin-polarised) and 13 s (135 k-points, light settings) on 4 vCPUs (AMD EPYC).", "r²SCAN single point, 3 runs (12 atoms): from 8 s (135 k-points, spin-polarised, light settings) to 9 s (448 k-points) on 16 vCPUs (AMD EPYC), summing to 25 s.", "r²SCAN relaxation (12 atoms, 192 k-points, 4 steps): 9 s on 16 vCPUs (AMD EPYC).", "r²SCAN single point with band energies (12 atoms, 192 k-points, bands at 282 k-points): 13 s on 16 vCPUs (AMD EPYC).", "Together these used 15 vCPU-minutes."]}}